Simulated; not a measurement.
{"formula": "ZnMgPN3", "space_group": "Cmc2_1", "property": "random alloy", "of": {"alloy": "(Zn1-xMgx)2PN3", "x": 0.5}, "method": {"name": "r²SCAN on a special quasirandom cell of 120 atoms, at 0 K and without the entropy of mixing; the gap is HSE06's without spin–orbit coupling, self-consistent on one k-point, plus what a dense mesh adds in the end members, and with degenerate band edges averaged", "program": "The DFT code, and icet 4.0 for the arrangement", "known_error": "In our tests on crystals other than halides to which it gave 4 to 6 eV, HSE06 missed 14 measured band gaps by 0.4 eV on average, nearly always too narrow, and 28 edges of absorption by as much, either way; in 15 alloys, mostly of tetrahedral semiconductors, its bowing was 0.2 eV off on average."}, "notes": ["The distances are means over each shared site's 4 nearest atoms.", "The formation energy is relative to hcp Zn, hcp Mg, black P (measured enthalpies usually start from red P or else from white P, which lies higher) and N₂ molecules.", "Coordinates of k are in the reciprocal axes of the conventional cell."], "values": {"band_gap_eV": 4.55, "band_gap_with_spin_orbit_eV": 4.55, "gap_type": "indirect", "valence_top_at": "near k = (0, 0, 0.48)", "conduction_bottom_at": "Γ", "least_direct_gap_at_the_points_calculated_eV": 5.52, "bowing_at_this_x_eV": 0.49, "end_members_gaps_in_this_structure_eV": {"Zn2PN3": 4.17, "Mg2PN3": 5.07}, "mixing_energy_meV_per_atom": 1.0, "interaction_parameter_eV_per_shared_site": 0.012, "formation_energy_eV_per_atom": -0.835, "density_g_per_cm3": 4.24, "volume_Å3_per_atom": 10.62, "volume_above_vegards_law_percent": 0.1, "mean_nearest_neighbour_distances_Å": {"Zn–N": 2.05, "Mg–N": 2.08}}, "structure": {"cell": {"a": 9.509, "b": 5.535, "c": 4.844}, "sites": [[{"Zn": 0.5, "Mg": 0.5}, "8b", 0.1644, 0.1625, 0], ["P", "4a", 0, 0.339, 0.5005], ["N", "4a", 0, 0.385, 0.85], ["N", "8b", 0.1424, 0.1966, 0.422]], "relaxed_in": "r²SCAN", "starting_structure": "one between the relaxed Zn2PN3 and Mg2PN3, both begun in the structure of Zn2PN3, which is a calculated one from the Materials Project"}, "ground_state": {"method": "r²SCAN", "program": "dft", "energy_above_hull_meV_per_atom": 1}, "notes_on_the_results": {"notes": ["The bowing is of the gap from near k = (0, 0, 0.48) to Γ, which is 4.27 eV in Zn2PN3 and 5.07 in Mg2PN3.", "The structure is the supercell's average, in Zn2PN3's symmetry, and the atoms lie up to 0.11 Å from its sites. A learned potential took the relaxation's first steps, and DFT finished it."]}, "run_times": {"this_property": ["r²SCAN single point, 2 runs (12 atoms): 10 s (72 k-points, spin-polarised) and 14 s (300 k-points) on 4 vCPUs (AMD EPYC).", "r²SCAN relaxation (12 atoms, 72 k-points, 6 steps): 11 s on 4 vCPUs (AMD EPYC).", "r²SCAN single point with band energies, 3 runs (12 atoms, 72 k-points): from 7 s (bands at 23 k-points) to 13 s (bands at 101 k-points) on 4 vCPUs (AMD EPYC), summing to 27 s.", "The learned potential PET-MAD, first guess at the structure, which DFT may not use (12 atoms): 20 s on 4 vCPUs (AMD EPYC).", "r²SCAN single point, 5 runs (12 atoms): from 9 s (72 k-points, spin-polarised) to 11 s (80 k-points) on 4 vCPUs (AMD EPYC), summing to 51 s.", "r²SCAN relaxation, 3 runs (12 atoms): from 7 s (48 k-points, 2 steps) to 11 s (48 k-points, 7 steps) on 4 vCPUs (AMD EPYC), summing to 28 s.", "r²SCAN relaxation (120 atoms, 2×2×2 k-mesh, 4 steps): 56 s on 16 vCPUs (AMD EPYC).", "r²SCAN single point with band energies, 5 runs (12 atoms): from 6 s (10 k-points, bands at 5 k-points) to 14 s (72 k-points, bands at 96 k-points) on 4 vCPUs (AMD EPYC), summing to 44 s.", "r²SCAN single point with band energies (120 atoms, 1 k-point, bands at 3 k-points): 19 s on 16 vCPUs (AMD EPYC).", "The learned potential PET-MAD, relaxations of the shaken end members, with the choice of their supercell (120 atoms): 58 s on 4 vCPUs (AMD EPYC).", "HSE06 single point with band energies, 4 runs (12 atoms, bands at 5 k-points): from 11 s (48 k-points) to 14 s (10 k-points) on 16 vCPUs (AMD EPYC), summing to 49 s.", "icet and the learned potential PET-MAD, search for a special quasirandom structure, and its relaxation to start DFT from (120 atoms): 70 s on 4 vCPUs (AMD EPYC).", "r²SCAN+SOC single point with band energies, 2 runs (12 atoms, 10 k-points, bands at 5 k-points): 12 to 13 s each on 4 vCPUs (AMD EPYC).", "HSE06 single point with unfolded bands (120 atoms, 1 k-point, bands at 3 k-points): 19 min on 16 vCPUs (AMD EPYC).", "Together these used 6.1 vCPU-hours.", "Its runs, timed or not, include those on its pure end members."]}}